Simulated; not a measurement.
{"formula": "Ag3InGa2Se6", "space_group": "I-4", "property": "phonon spectrum", "method": {"name": "harmonic phonons by finite displacements in r²SCAN+rVV10", "program": "The DFT code for the forces and phonopy 4.13 for the interpolation, with our own scripts for the force constants and sums", "known_error": "In our tests of r²SCAN on insulators without moments, the highest optical frequency at Γ, without any longitudinal shift, was typically 1.3% from the measured one (91 crystals) and the entropy at 298 K 1.2% (62), with nine in ten within about 6 and 4%, but one soft polar mode was 30% too low."}, "notes": ["The force constants are from frozen waves at 4 distinct wavevectors, on a superlattice that is at least 12 Å across.", "The LO–TO splitting is from Born charges and ε∞ found by perturbation theory with r²SCAN.", "The optical frequencies at Γ are without the shift of the longitudinal modes.", "The sums over the modes are given whether or not the crystal survives to each temperature, and leave out anharmonicity and thermal expansion.", "An instability between the calculated wavevectors could be missed, as could a weak one to a uniform strain.", "The Debye temperature is that of a Debye spectrum with the same mean frequency, and can lie far from the usual one, which rests on the sound waves.", "The dispersion's lines are in the reciprocal axes of the conventional cell, and run from Γ up to the wave that doubles the primitive cell. A point with * is interpolated, which is least sure for the lowest branches, and can make a real mode imaginary. At ζ = 0 the longitudinal modes have their shift for that direction.", "Wavevectors q are in the reciprocal axes of the conventional cell.", "The remaining notes are on the crystal's structure and ground state.", "r²SCAN+rVV10 puts Cu's and Ag's filled d levels too high, so such a compound's gap is typically 0.6 to 1.1 eV too narrow, and can close."], "values": {"has_imaginary_modes": false, "highest_frequency_cm-1": 260, "optical_frequencies_at_gamma_cm-1": [17, 17, 19, 19, 20, 20, 35, 35, 38, 38, 41, 41, 46, 47, 50, 54, 60, 60, 64, 64, 69, 74, 76, 76, 122, 122, 124, 126, 127, 127, 135, 135, 147, 150, 153, 153, 154, 156, 156, 156, 158, 158, 158, 160, 160, 172, 181, 182, 194, 194, 202, 210, 210, 212, 212, 218, 225, 238, 240, 240, 242, 242, 242, 244, 244, 250, 250, 253, 255], "highest_longitudinal_frequency_at_gamma_cm-1": 260, "frequencies_at_zone_boundary_cm-1": {"q = (0, 0, 1)": [12, 12, 14, 14, 20, 20, 24, 24, 26, 26, 32, 32, 40, 43, 43, 43, 48, 52, 52, 53, 57, 57, 67, 67, 75, 75, 96, 105, 123, 123, 127, 127, 135, 135, 138, 145, 152, 153, 154, 156, 156, 156, 158, 158, 158, 159, 160, 160, 174, 176, 187, 188, 199, 200, 211, 211, 212, 212, 222, 224, 240, 240, 241, 242, 242, 244, 244, 250, 250, 252, 254, 260], "q = (1/2, 0, 1/2)": [25, 28, 28, 29, 31, 31, 33, 34, 36, 41, 42, 43, 50, 52, 55, 58, 58, 60, 61, 64, 66, 67, 69, 77, 91, 94, 98, 104, 107, 110, 117, 118, 125, 126, 128, 133, 138, 143, 144, 153, 157, 157, 160, 160, 162, 164, 166, 166, 176, 177, 183, 192, 193, 196, 211, 214, 217, 218, 220, 222, 234, 235, 236, 237, 242, 247, 247, 248, 252, 253, 255, 258], "q = (1/2, 1/2, 0)": [26, 27, 27, 28, 28, 31, 34, 34, 35, 37, 38, 38, 41, 41, 42, 43, 45, 46, 58, 61, 63, 64, 65, 71, 98, 107, 107, 112, 113, 115, 123, 124, 128, 135, 136, 139, 150, 151, 152, 153, 153, 153, 154, 154, 156, 157, 158, 158, 185, 188, 189, 189, 189, 193, 210, 215, 215, 217, 218, 220, 237, 241, 241, 242, 243, 243, 244, 247, 247, 247, 250, 251]}, "dispersion_cm-1": {"(ζ, 0, 0)": {"ζ = 0": [0, 0, 0, 17, 17, 19, 19, 20, 20, 35, 35, 38, 38, 41, 41, 46, 47, 50, 54, 60, 60, 64, 64, 69, 74, 76, 76, 122, 124, 124, 126, 127, 127, 135, 135, 147, 150, 153, 153, 154, 156, 156, 156, 158, 158, 158, 160, 162, 172, 181, 182, 194, 194, 202, 210, 212, 212, 216, 218, 225, 238, 240, 240, 242, 242, 244, 244, 250, 250, 253, 255, 260], "ζ = 1/2*": [26, 26, 29, 30, 31, 32, 32, 35, 36, 41, 42, 43, 50, 52, 55, 58, 58, 59, 61, 65, 65, 67, 69, 77, 91, 95, 98, 105, 106, 110, 117, 118, 125, 127, 128, 133, 138, 143, 144, 153, 157, 157, 160, 160, 162, 164, 166, 166, 176, 177, 183, 192, 193, 196, 211, 214, 217, 217, 220, 222, 234, 235, 236, 237, 242, 247, 247, 248, 252, 253, 255, 258], "ζ = 1": [12, 12, 14, 14, 20, 20, 24, 24, 26, 26, 32, 32, 40, 43, 43, 43, 48, 52, 52, 53, 57, 57, 67, 67, 75, 75, 96, 105, 123, 123, 127, 127, 135, 135, 138, 145, 152, 153, 154, 156, 156, 156, 158, 158, 158, 159, 160, 160, 174, 176, 187, 188, 199, 200, 211, 211, 212, 212, 222, 224, 240, 240, 241, 242, 242, 244, 244, 250, 250, 252, 254, 260]}, "(ζ, ζ, 0)": {"ζ = 0": [0, 0, 0, 17, 17, 19, 19, 20, 20, 35, 35, 38, 38, 41, 41, 46, 47, 50, 54, 60, 60, 64, 64, 69, 74, 76, 76, 122, 124, 124, 126, 127, 127, 135, 135, 147, 150, 153, 153, 154, 156, 156, 156, 158, 158, 158, 160, 162, 172, 181, 182, 194, 194, 202, 210, 212, 212, 216, 218, 225, 238, 240, 240, 242, 242, 244, 244, 250, 250, 253, 255, 260], "ζ = 1/4*": [21, 25, 26, 27, 28, 29, 30, 31, 32, 34, 40, 42, 43, 44, 50, 51, 53, 55, 62, 62, 63, 64, 68, 74, 76, 95, 100, 112, 115, 119, 121, 122, 126, 128, 128, 140, 147, 149, 150, 150, 152, 152, 157, 159, 161, 162, 164, 164, 175, 180, 183, 193, 193, 197, 212, 214, 215, 217, 219, 221, 236, 238, 240, 240, 243, 244, 246, 246, 250, 252, 253, 258], "ζ = 1/2": [26, 27, 27, 28, 28, 31, 34, 34, 35, 37, 38, 38, 41, 41, 42, 43, 45, 46, 58, 61, 63, 64, 65, 71, 98, 107, 107, 112, 113, 115, 123, 124, 128, 135, 136, 139, 150, 151, 152, 153, 153, 153, 154, 154, 156, 157, 158, 158, 185, 188, 189, 189, 189, 193, 210, 215, 215, 217, 218, 220, 237, 241, 241, 242, 243, 243, 244, 247, 247, 247, 250, 251]}, "(0, 0, ζ)": {"ζ = 0": [0, 0, 0, 17, 17, 19, 19, 20, 20, 35, 35, 38, 38, 41, 41, 46, 47, 50, 54, 60, 60, 64, 64, 69, 74, 76, 76, 122, 122, 124, 126, 127, 127, 135, 135, 148, 153, 153, 154, 156, 156, 156, 158, 158, 158, 159, 160, 160, 172, 181, 182, 194, 194, 202, 210, 210, 212, 212, 220, 225, 240, 240, 241, 242, 242, 244, 244, 250, 250, 253, 253, 259], "ζ = 1/2*": [8, 8, 16, 16, 17, 19, 19, 21, 21, 31, 31, 40, 40, 41, 41, 44, 49, 50, 53, 58, 58, 58, 65, 65, 76, 76, 86, 114, 123, 123, 127, 127, 134, 135, 135, 147, 152, 153, 154, 156, 156, 156, 158, 158, 158, 159, 160, 160, 173, 178, 185, 191, 197, 201, 210, 210, 212, 212, 221, 224, 240, 240, 241, 242, 242, 244, 244, 250, 250, 252, 254, 259], "ζ = 1": [12, 12, 14, 14, 20, 20, 24, 24, 26, 26, 32, 32, 40, 43, 43, 43, 48, 52, 52, 53, 57, 57, 67, 67, 75, 75, 96, 105, 123, 123, 127, 127, 135, 135, 138, 145, 152, 153, 154, 156, 156, 156, 158, 158, 158, 159, 160, 160, 174, 176, 187, 188, 199, 200, 211, 211, 212, 212, 222, 224, 240, 240, 241, 242, 242, 244, 244, 250, 250, 252, 254, 260]}}, "density_of_states": {"bin_width_cm-1": 20, "percent_of_modes": [1, 14, 12, 8, 2, 6, 8, 12, 7, 6, 7, 6, 12]}, "mean_frequency_cm-1": 134, "mean_frequency_by_element_cm-1": {"Ag": 74, "In": 123, "Ga": 174, "Se": 153}, "debye_temperature_of_the_mean_frequency_K": 258, "widest_gap_cm-1": 9, "branch_groups": [{"branches": 48, "range_cm-1": [0, 166], "kinetic_energy_percent": {"Se": 44, "Ag": 37, "Ga": 11}}, {"branches": 6, "range_cm-1": [172, 202], "kinetic_energy_percent": {"Se": 91}}, {"branches": 6, "range_cm-1": [210, 225], "kinetic_energy_percent": {"Se": 65, "In": 33}}, {"branches": 12, "range_cm-1": [234, 260], "kinetic_energy_percent": {"Ga": 53, "Se": 47}}], "zero_point_energy_meV_per_atom": 25.0, "vibrational_free_energy_meV_per_atom": {"50 K": 23, "100 K": 16, "200 K": -11, "298 K": -49, "600 K": -211, "1000 K": -484}, "vibrational_entropy_J_per_K_mol_atoms": {"50 K": 8.6, "100 K": 18.5, "200 K": 32.8, "298 K": 42.1, "600 K": 59.1, "1000 K": 71.8}, "isochoric_heat_capacity_J_per_K_mol_atoms": {"50 K": 10.6, "100 K": 17.9, "200 K": 22.6, "298 K": 23.8, "600 K": 24.7, "1000 K": 24.8}, "isochoric_specific_heat_at_298_K_J_per_g_K": 0.272, "mean_on_site_force_constant_N_per_m": {"Ag": 50, "In": 140, "Ga": 151, "Se": 131}, "rms_displacement_along_one_axis_at_298_K_Å": {"Ag": 0.199, "In": 0.132, "Ga": 0.122, "Se": 0.138}, "rms_displacement_along_one_axis_at_0_K_Å": {"Ag": 0.057, "In": 0.044, "Ga": 0.046, "Se": 0.047}, "rms_displacement_by_axis_at_298_K_Å": {"Ag": {"c": 0.198, "perpendicular to c": 0.2}, "In": {"c": 0.13, "perpendicular to c": 0.134}, "Ga": {"c": 0.123, "perpendicular to c": 0.122}, "Se": {"c": 0.151, "perpendicular to c": 0.13}}}, "structure": {"cell": {"a": 6.027, "c": 33.686}, "sites": [["Ag", "2a", 0, 0, 0], ["Ag", "2c", 0, 0.5, 0.25], ["Ag", "4e", 0, 0, 0.3364], ["Ag", "4f", 0, 0.5, 0.5798], ["In", "4e", 0, 0, 0.166], ["Ga", "2b", 0, 0, 0.5], ["Ga", "2d", 0, 0.5, 0.75], ["Ga", "4f", 0, 0.5, 0.0804], ["Se", "8g", 0.2189, 0.2512, 0.46], ["Se", "8g", 0.229, 0.2606, 0.1204], ["Se", "8g", 0.2341, 0.2666, 0.7904]], "relaxed_in": "r²SCAN+rVV10", "starting_structure": "a calculated one from the Materials Project"}, "ground_state": {"method": "r²SCAN+rVV10", "program": "dft", "energy_above_hull_meV_per_atom": 1, "magnetic_order": "none"}, "notes_on_the_results": {"notes": ["The zone's boundary is listed only where a wave doubles the cell. The softest mode there has 53% of its kinetic energy on Ag and 36% on Se, and moves the atoms mostly perpendicular to c. Ag moves furthest."]}, "run_times": {"this_property": ["r²SCAN+rVV10 single point, 172 runs: from 64 s (24 atoms, 200 k-points) to 7.2 min (48 atoms, 100 k-points) on 16 vCPUs (AMD EPYC), summing to 12 h.", "r²SCAN DFPT permittivity and Born charges with their ground state (24 atoms, 72 k-points, further k-points of its own for the field's response): 13 s on one H100 GPU.", "phonopy, phonon spectrum and thermal properties from given force constants (24 atoms): 13 s on 4 vCPUs (Intel Xeon).", "phonopy, phonon density of states from given force constants (24 atoms): 5 s on 4 vCPUs (Intel Xeon).", "phonopy, phonon dispersion from given force constants (24 atoms): 2 s on 4 vCPUs (Intel Xeon).", "Together these used 185 vCPU-hours and 13 s of an H100."]}}